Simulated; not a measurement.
{"formula": "MnBe2", "space_group": "P6_3/mmc", "property": "relaxed structure and formation energy", "method": {"name": "r²SCAN", "program": "dft", "known_error": "On magnetic metals in our tests, it missed measured formation enthalpies by 0.08 eV per atom and volumes by 2% on average. Its competing phases and elements may have used one too. Put on one zero, their energies agreed within 0.13 meV per atom in nine of ten, but about one magnetic run in fifty ended in another state."}, "notes": ["A learned potential took the relaxation's first steps, and DFT finished it. No distortion of lower symmetry was looked for, except any that an order of spins or orbitals brings, so the crystal may be unstable against one.", "The hull is built from a list of measured and predicted phases of these elements, in the same method. Most of those were relaxed by a learned potential and then loosely by DFT, which in a few left the potential's cell as it was.", "In our tests the cohesive energies of 22 transition metals missed by 0.4 eV per atom on average, and a compound carries its elements' errors in proportion.", "The states at the Fermi level are averaged over about 0.1 eV.", "A label such as Be1 counts that element's sites, in the structure's order.", "The formation energy is relative to antiferromagnetic δ-Mn (lower in r²SCAN than its usual form) and hcp Be.", "r²SCAN can give a metal moments that are too large, or that the real one lacks, and can choose the wrong order.", "r²SCAN's large moments on Mn made several metals' volumes over 5% too large in our tests."], "caution": "Some of these results are doubtful; see the notes after them.", "structure": {"cell": {"a": 4.31, "c": 6.971}, "sites": [["Mn", "4f", "1/3", "2/3", 0.063], ["Be", "2a", 0, 0, 0], ["Be", "6h", 0.8316, 0.6632, 0.25]], "relaxed_in": "r²SCAN", "before_relaxation": {"source": "a calculated one from the Materials Project", "space_group": "P6_3/mmc", "cell": {"a": 4.181, "c": 6.797}, "sites": [["Mn", "4f", "1/3", "2/3", 0.0626], ["Be", "2a", 0, 0, 0], ["Be", "6h", 0.8297, 0.6594, 0.25]]}}, "values": {"formation_energy_eV_per_atom": -0.238, "energy_above_hull_meV_per_atom": 0, "cohesive_energy_eV_per_atom": 3.85, "band_gap_eV": 0.0, "states_at_fermi_level_per_eV_per_atom": 0.19, "unenhanced_sommerfeld_coefficient_mJ_per_K2_per_mol_of_atoms": 0.45, "density_g_per_cm3": 4.32, "volume_Å3_per_atom": 9.35, "magnetic_order": "antiferromagnetic", "kind_of_order_is_decided_in_this_method": true, "net_moment_μB_per_formula_unit": 0.0, "dimensions_of_bonding": 3, "is_polar": false, "nearest_neighbours_Å": {"Be–Be": 2.13, "Mn–Be": 2.51}, "neighbours": {"Mn": "12 Be (3 at 2.51, 6 at 2.52 and 3 at 2.53 Å) and 4 Mn (1 at 2.61 and 3 at 2.64 Å)", "Be1": "6 Be at 2.15 Å and 6 Mn at 2.53 Å [icosahedron]", "Be2": "6 Be (2 at 2.13, 2 at 2.15 and 2 at 2.18 Å) and 6 Mn (2 at 2.51 and 4 at 2.52 Å) [icosahedron]"}, "lowest_mixture_of_other_formulas": [{"formula": "MnBe3", "space_group": "P4/mmm", "share_of_atoms": 0.667, "formation_energy_eV_per_atom": -0.112, "structure_is_from": "the Materials Project"}, {"formula": "MnBe", "space_group": "Pm-3m", "share_of_atoms": 0.333, "formation_energy_eV_per_atom": -0.141, "structure_is_by_analogy": true}], "energy_above_that_mixture_meV_per_atom": -116}, "measured": ["Measured: density 4.494 g/cm³ (X-ray density)."], "notes_on_the_results": {"notes": ["Another structure of this formula, one from our own calculations in space group Fd-3m, lies 2 meV per atom below the crystal, which counts as a tie, and has nearly the same volume.", "In its magnetic order, a distortion strains the crystal by up to 1.0% and shifts atoms by up to 0.01 Å, which is averaged out in the structure that is given.", "It has no gap, as the valence and conduction bands overlap, by at least 0.30 eV."]}, "run_times": {"relaxation_and_ground_state": ["r²SCAN single point, 16 runs (12 atoms): from 8 s (600 k-points, light settings) to 18 s (600 k-points, spin-polarised, light settings) on 4 vCPUs (AMD EPYC), summing to 3.8 min.", "r²SCAN single point, 11 runs (spin-polarised): from 8 s to 20 s (both of those: 24 atoms, 300 k-points, light settings) on 16 vCPUs (AMD EPYC), summing to 2.3 min.", "r²SCAN relaxation, 4 runs (spin-polarised): from 11 s (12 atoms, 486 k-points, 6 steps) to 15 s (24 atoms, 180 k-points, 7 steps) on 16 vCPUs (AMD EPYC), summing to 52 s.", "r²SCAN single point (12 atoms, 600 k-points, spin-polarised, light settings): 26 s on 4 vCPUs (AMD EPYC).", "r²SCAN single point with band energies, 3 runs (24 atoms, 400 k-points, spin-polarised): from 14 s (bands at 17 k-points) to 34 s (bands at 198 k-points) on 16 vCPUs (AMD EPYC), summing to 67 s.", "Together these used 85 vCPU-minutes."]}}